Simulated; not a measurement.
{"subject": "A step of wet etching: the Si–N bond of SiF₃–NHSiH₃, attacked in water by water, with 2 further water molecules", "context": "The cluster is a free molecule that stands for one site of silicon nitride, with no lattice to hold it. The etchant is met in rinses and every aqueous bath. Clusters and etchants are crossed systematically, so this needn't be a workable etch, and one step's rate isn't a film's etch rate.", "cluster_smiles": "F[Si:1](F)(F)[NH:2][SiH3]", "etchant_smiles": "[OH2:3]", "numbered_atoms": "1 is the centre, 2 leaves it, and 3 or an atom like it attacks. Protons on N, O, S and halogens are free to move, so the names are of the starting forms.", "total_charge": 0, "method": {"search": "A learned potential (OrbMol-v2), with a correction for the solvent that we fitted to DFT, searched at random for the complexes, intermediates and saddles, with protons passing directly or by way of the other molecules. It kept only paths on which the named etchant breaks the named bond, though a water may bind the centre too, and which leave the cluster's other bonds whole. So an attack by another of the molecules, on another bond or on a capping group may be faster. Most of that search ran on a quicker network that we taught to copy the potential, which then refined the lowest. All structures are closed shells, so no path by way of radicals, or of the solid's own electrons and holes, was searched.", "structures_and_vibrations": "B3LYP-D4 in PySCF, in a C-PCM continuum of water with SMD's radii (but at least 2 Å for metals), then converged the lowest candidates, followed each saddle downhill to both its ends by relaxations in short steps, and gave the vibrations, by differences of its forces. Its basis is def2-SVP on H to F, and def2-TZVP on heavier atoms without the main groups' f functions, with diffuse functions on N, chalcogens and halogens. Every structure, vibration and energy here is from DFT or beyond. ", "energies": "Final energies are single points by PySCF, in the def2-TZVPD basis with density fitting, in SMD's continuum of water at 25 °C, with SMD18's radii for Br and I and at least 2 Å for each metal. Elements past Kr have def2's scalar-relativistic core potentials, and there is no other relativity, no spin–orbit coupling and no counterpoise correction. The second continuum is C-PCM, with 1.2 times the van der Waals radii (1.32 Å for H, and at least 2.4 Å for metals) and no surface tensions. The values in a vacuum are on the same structures. There most ions with two or more negative charges don't bind their last electrons, which only the basis holds in. CCSD(T) is a composite estimate of its basis limit in a vacuum, with ωB97M-V's solvation energy added: Hartree–Fock in quadruple zeta, MP2's correlation extrapolated from triple and quadruple zeta (both by PySCF), and Psi4's DLPNO-CCSD(T) less its local MP2 in triple zeta, with its normal cut-offs, but for a tight one on pairs and looser ones on triples. The bases are jun-cc-pV(n+d)Z for H, B to F and Al to Cl, cc-pwCVnZ for the d block, and aug-cc-pwCVnZ less its highest diffuse shell for the heavier p block, with core potentials from Cu on. The d block's outer cores and the heavier p block's d shells are correlated, and other cores are frozen. On 14 small reactions of ours, the local approximation was 0.014 eV (0.6% of their mean size) from canonical CCSD(T) on average, and at most 0.04 eV (3%), and bound every complex a little too weakly.", "charges_and_bond_orders": "Charges, Wiberg's bond orders (both in intrinsic atomic orbitals) and frontier levels are ωB97M-V's in SMD. Atoms are numbered by their lines in that point's own structure, and angles are in degrees.", "free_energies": "A free energy adds to each method's energy the zero-point and thermal terms of a rigid rotor and harmonic oscillator, with Grimme's free-rotor entropy for soft modes, at 1 mol/L. Each state is the lowest arrangement that was found for it, with no symmetry number or entropy of conformers, so values are for one bond. Changes of conformer and of hydrogen bonds, the moves of protons away from an intermediate's centre or within the reactants' and products' complexes, and a metal's uptake of water are all taken to be fast.", "barriers_and_rates": "The barrier is the largest rise in free energy along the path, from the separate reactants, their complex, or any intermediate that is reached before that rise's top. B3LYP-D4, with estimated thermal terms, judges which minima off the path are so reached. But where such a minimum seemed deep enough to raise the barrier, and its way in lay within about 30 kJ/mol of that top, ωB97M-V at 25 °C settles it for all methods. Every method's barrier is along the path that is lowest by ωB97M-V, which needn't be its own lowest. Rates are Eyring's, with no tunnelling or recrossing. The continuum is that of pure water at 25 °C at every temperature, which is a rough stand-in for a hot or concentrated bath, and its own entropy is counted in the energy. Bringing molecules together costs a gas's entropy here, so a barrier from the separate reactants probably grows too fast with temperature, by roughly 15 kJ/mol in 100 K, and these rates give no reliable activation energy."}, "known_errors": "These calculations missed their check against measurements, in every method. On 31 measured rates of molecules in water, ωB97M-V's barriers are 13 kJ/mol (17%) off on average, which is over a hundredfold in rate. It orders 49 of 53 clearly different pairs of molecules' rates rightly, but its differences are about as far off as the measured ones are large. Against 19 etch rates of Si, Ge and their compounds, each taken as one site's barrier, it's 27 kJ/mol (30%) off, and orders only 16 of 21 clear pairs rightly, so it doesn't predict selectivities. Its 22 activation energies are 30 kJ/mol (51%) too low on average. No molecule tested an oxidation, fluoride's attack on Si, or any bond of Si or Ge but Si–O, and nothing tested HfO₂, ZrO₂, a low-k film or any III–V compound but AlN. For Si–N bonds, ωB97M-V's barriers are 38 kJ/mol (40%) too low on average against six etch rates of silicon nitride, and they wrongly make it faster than silica in dilute HF. In our own tests, three new searches in place of the one, with an earlier and less thorough way of following them up, moved 102 barriers by 4 kJ/mol (6%) on average, 13 of them by over 10, and by at most 26. Converging and vibrating the structures again in a triple-zeta basis on every atom moved 21 smaller cases' barriers by 1.2 kJ/mol (1.4%) on average, and by at most 4. The forces leave out the grid's response. Adding it, on a finer grid, moved 34 structures' free energies by 0.3 kJ/mol on average (0.4% of a typical barrier), and by at most 3.", "separate_reactants": {"about": "The zero of every level is the cluster alone at 1 mol/L, and the etchant together with its waters at 18.4 mol/L, which is pure water's 55.3 shared among such clusters, each in the continuum.", "cluster": {"centre": "Si2", "centre's_charge": 2.09, "centre's_neighbours": [{"atoms": "Si2–N5", "group": "NH(Si), which leaves", "length_ang": 1.665, "bond_order": 0.86, "charge": -1.22, "hydrogen_bonds_accepted": 0}, {"atoms": "Si2–F1", "group": "F", "length_ang": 1.595, "bond_order": 0.65, "charge": -0.57, "hydrogen_bonds_accepted": 0, "angle_from_the_leaving_atom": 115}, {"atoms": "Si2–F3", "group": "F", "length_ang": 1.59, "bond_order": 0.65, "charge": -0.57, "hydrogen_bonds_accepted": 0, "angle_from_the_leaving_atom": 111}, {"atoms": "Si2–F4", "group": "F", "length_ang": 1.592, "bond_order": 0.65, "charge": -0.57, "hydrogen_bonds_accepted": 0, "angle_from_the_leaving_atom": 113}], "highest_filled_eV": -10.574, "lowest_empty_eV": 0.729, "imaginary_modes_counted_as_real_per_cm": ["52i"]}, "etchant_with_its_waters": {"molecules": "3 H₂O", "highest_filled_eV": -11.383}}, "mechanism": "associative: the centre takes a new group, and the bond breaks afterwards", "lowest_path_found": [{"point": "the reactants' complex", "molecules": "Si₂H₄NF₃ + 3 H₂O", "free_energy_at_25_C_kJ_per_mol": {"ωB97M-V": 21.4, "PBE0-D3(BJ)": 18.2, "r²SCAN-D4": 17.0, "LC-ωPBE-D3(BJ)": 22.4, "CCSD(T)": 24.6, "ωB97M-V in C-PCM": 22.5}, "energy_without_thermal_terms_by_ωB97M-V_kJ_per_mol": -22.4, "centre": "Si2", "centre's_charge": 2.07, "centre's_neighbours": [{"atoms": "Si2–N5", "group": "NH(Si), which leaves", "length_ang": 1.659, "bond_order": 0.88, "charge": -1.23, "hydrogen_bonds_accepted": 0}, {"atoms": "Si2–F1", "group": "F", "length_ang": 1.601, "bond_order": 0.64, "charge": -0.57, "hydrogen_bonds_accepted": 0, "angle_from_the_leaving_atom": 115}, {"atoms": "Si2–F3", "group": "F", "length_ang": 1.591, "bond_order": 0.66, "charge": -0.57, "hydrogen_bonds_accepted": 0, "angle_from_the_leaving_atom": 112}, {"atoms": "Si2–F4", "group": "F", "length_ang": 1.595, "bond_order": 0.65, "charge": -0.57, "hydrogen_bonds_accepted": 0, "angle_from_the_leaving_atom": 113}]}, {"point": "saddle 1", "what": "Between the two ends of its descents, Si2–O7 forms.", "unstable_mode_per_cm": "35i", "that_mode_mostly_changes": ["Si2–O7"], "free_energy_at_25_C_kJ_per_mol": {"ωB97M-V": 25.2, "PBE0-D3(BJ)": 24.7, "r²SCAN-D4": 21.5, "LC-ωPBE-D3(BJ)": 28.5, "CCSD(T)": 28.3, "ωB97M-V in C-PCM": 24.5}, "energy_without_thermal_terms_by_ωB97M-V_kJ_per_mol": -22.2, "centre": "Si2", "centre's_charge": 2.07, "centre's_neighbours": [{"atoms": "Si2–N5", "group": "NH(Si), which leaves", "length_ang": 1.674, "bond_order": 0.84, "charge": -1.21, "hydrogen_bonds_accepted": 1}, {"atoms": "Si2–F1", "group": "F", "length_ang": 1.593, "bond_order": 0.65, "charge": -0.57, "hydrogen_bonds_accepted": 0, "angle_from_the_leaving_atom": 116}, {"atoms": "Si2–F3", "group": "F", "length_ang": 1.595, "bond_order": 0.65, "charge": -0.57, "hydrogen_bonds_accepted": 0, "angle_from_the_leaving_atom": 109}, {"atoms": "Si2–F4", "group": "F", "length_ang": 1.591, "bond_order": 0.65, "charge": -0.57, "hydrogen_bonds_accepted": 0, "angle_from_the_leaving_atom": 114}, {"atoms": "Si2–O7", "group": "OH₂", "length_ang": 3.023, "bond_order": 0.04, "charge": -0.81, "hydrogen_bonds_accepted": 1, "angle_from_the_leaving_atom": 70}]}, {"point": "intermediate 1", "what": "an adduct", "molecules": "Si₂H₆NOF₃ + 2 H₂O", "free_energy_at_25_C_kJ_per_mol": {"ωB97M-V": 7.4, "PBE0-D3(BJ)": 7.8, "r²SCAN-D4": -0.2, "LC-ωPBE-D3(BJ)": 5.8, "CCSD(T)": 16.5, "ωB97M-V in C-PCM": 10.9}, "energy_without_thermal_terms_by_ωB97M-V_kJ_per_mol": -46.5, "centre": "Si2", "centre's_charge": 1.98, "centre's_neighbours": [{"atoms": "Si2–N5", "group": "NH(Si), which leaves", "length_ang": 1.712, "bond_order": 0.79, "charge": -1.2, "hydrogen_bonds_accepted": 0}, {"atoms": "Si2–F1", "group": "F", "length_ang": 1.698, "bond_order": 0.49, "charge": -0.64, "hydrogen_bonds_accepted": 0, "angle_from_the_leaving_atom": 92}, {"atoms": "Si2–F3", "group": "F", "length_ang": 1.64, "bond_order": 0.59, "charge": -0.6, "hydrogen_bonds_accepted": 0, "angle_from_the_leaving_atom": 122}, {"atoms": "Si2–F4", "group": "F", "length_ang": 1.688, "bond_order": 0.52, "charge": -0.65, "hydrogen_bonds_accepted": 0, "angle_from_the_leaving_atom": 94}, {"atoms": "Si2–O9", "group": "OH₂", "length_ang": 1.74, "bond_order": 0.54, "charge": -0.72, "hydrogen_bonds_accepted": 0, "angle_from_the_leaving_atom": 124}]}, {"point": "saddle 2", "what": "Between the two ends of its descents, Si2–O7 forms.", "unstable_mode_per_cm": "56i", "that_mode_mostly_changes": ["Si2–O7"], "free_energy_at_25_C_kJ_per_mol": {"ωB97M-V": 41.0, "PBE0-D3(BJ)": 48.9, "r²SCAN-D4": 37.4, "LC-ωPBE-D3(BJ)": 44.5, "CCSD(T)": 53.0, "ωB97M-V in C-PCM": 47.8}, "energy_without_thermal_terms_by_ωB97M-V_kJ_per_mol": -16.0, "centre": "Si2", "centre's_charge": 1.96, "centre's_neighbours": [{"atoms": "Si2–N5", "group": "NH(Si), which leaves", "length_ang": 1.73, "bond_order": 0.76, "charge": -1.19, "hydrogen_bonds_accepted": 0}, {"atoms": "Si2–F1", "group": "F", "length_ang": 1.673, "bond_order": 0.52, "charge": -0.62, "hydrogen_bonds_accepted": 0, "angle_from_the_leaving_atom": 92}, {"atoms": "Si2–F3", "group": "F", "length_ang": 1.641, "bond_order": 0.57, "charge": -0.61, "hydrogen_bonds_accepted": 0, "angle_from_the_leaving_atom": 108}, {"atoms": "Si2–F4", "group": "F", "length_ang": 1.67, "bond_order": 0.54, "charge": -0.63, "hydrogen_bonds_accepted": 0, "angle_from_the_leaving_atom": 94}, {"atoms": "Si2–O7", "group": "OH₂", "length_ang": 2.624, "bond_order": 0.11, "charge": -0.76, "hydrogen_bonds_accepted": 0, "angle_from_the_leaving_atom": 83}, {"atoms": "Si2–O9", "group": "OH₂", "length_ang": 1.841, "bond_order": 0.46, "charge": -0.68, "hydrogen_bonds_accepted": 0, "angle_from_the_leaving_atom": 156}]}, {"point": "intermediate 2", "what": "an adduct", "molecules": "Si₂H₈NO₂F₃ + H₂O", "free_energy_at_25_C_kJ_per_mol": {"ωB97M-V": 38.8, "PBE0-D3(BJ)": 47.4, "r²SCAN-D4": 36.8, "LC-ωPBE-D3(BJ)": 41.8, "CCSD(T)": 53.7, "ωB97M-V in C-PCM": 45.0}, "energy_without_thermal_terms_by_ωB97M-V_kJ_per_mol": -23.4, "centre": "Si2", "centre's_charge": 1.94, "centre's_neighbours": [{"atoms": "Si2–N5", "group": "NH(Si), which leaves", "length_ang": 1.749, "bond_order": 0.7, "charge": -1.2, "hydrogen_bonds_accepted": 0}, {"atoms": "Si2–F1", "group": "F", "length_ang": 1.676, "bond_order": 0.52, "charge": -0.63, "hydrogen_bonds_accepted": 0, "angle_from_the_leaving_atom": 95}, {"atoms": "Si2–F3", "group": "F", "length_ang": 1.674, "bond_order": 0.54, "charge": -0.63, "hydrogen_bonds_accepted": 0, "angle_from_the_leaving_atom": 102}, {"atoms": "Si2–F4", "group": "F", "length_ang": 1.67, "bond_order": 0.53, "charge": -0.63, "hydrogen_bonds_accepted": 0, "angle_from_the_leaving_atom": 96}, {"atoms": "Si2–O7", "group": "OH₂", "length_ang": 2.078, "bond_order": 0.3, "charge": -0.68, "hydrogen_bonds_accepted": 0, "angle_from_the_leaving_atom": 177}, {"atoms": "Si2–O9", "group": "OH₂", "length_ang": 1.906, "bond_order": 0.39, "charge": -0.7, "hydrogen_bonds_accepted": 0, "angle_from_the_leaving_atom": 98}]}, {"point": "saddle 3", "what": "Between the two ends of its descents, Si2–O7 breaks and H16 moves from O8 to O9.", "unstable_mode_per_cm": "65i", "that_mode_mostly_changes": ["Si2–O7"], "free_energy_at_25_C_kJ_per_mol": {"ωB97M-V": 39.8, "PBE0-D3(BJ)": 47.7, "r²SCAN-D4": 36.3, "LC-ωPBE-D3(BJ)": 43.2, "CCSD(T)": 52.4, "ωB97M-V in C-PCM": 44.0}, "energy_without_thermal_terms_by_ωB97M-V_kJ_per_mol": -14.8, "centre": "Si2", "centre's_charge": 1.96, "centre's_neighbours": [{"atoms": "Si2–N5", "group": "NH(Si), which leaves", "length_ang": 1.731, "bond_order": 0.75, "charge": -1.19, "hydrogen_bonds_accepted": 0}, {"atoms": "Si2–F1", "group": "F", "length_ang": 1.642, "bond_order": 0.57, "charge": -0.61, "hydrogen_bonds_accepted": 0, "angle_from_the_leaving_atom": 108}, {"atoms": "Si2–F3", "group": "F", "length_ang": 1.678, "bond_order": 0.52, "charge": -0.62, "hydrogen_bonds_accepted": 0, "angle_from_the_leaving_atom": 92}, {"atoms": "Si2–F4", "group": "F", "length_ang": 1.664, "bond_order": 0.54, "charge": -0.63, "hydrogen_bonds_accepted": 0, "angle_from_the_leaving_atom": 94}, {"atoms": "Si2–O7", "group": "OH₂", "length_ang": 2.591, "bond_order": 0.12, "charge": -0.75, "hydrogen_bonds_accepted": 0, "angle_from_the_leaving_atom": 83}, {"atoms": "Si2–O8", "group": "OH₂", "length_ang": 1.84, "bond_order": 0.46, "charge": -0.68, "hydrogen_bonds_accepted": 0, "angle_from_the_leaving_atom": 157}], "other_changing_bonds": [{"atoms": "O8–H16", "length_ang": 1.027, "bond_order": 0.64}, {"atoms": "O9–H16", "length_ang": 1.533, "bond_order": 0.18}]}, {"point": "intermediate 3", "what": "an adduct", "molecules": "Si₂H₅NOF₃⁻ + H₃O⁺ + H₂O", "free_energy_at_25_C_kJ_per_mol": {"ωB97M-V": 16.8, "PBE0-D3(BJ)": 14.3, "r²SCAN-D4": 5.4, "LC-ωPBE-D3(BJ)": 15.4, "CCSD(T)": 30.1, "ωB97M-V in C-PCM": 27.1}, "energy_without_thermal_terms_by_ωB97M-V_kJ_per_mol": -45.8, "centre": "Si2", "centre's_charge": 1.97, "centre's_neighbours": [{"atoms": "Si2–N5", "group": "NH(Si), which leaves", "length_ang": 1.717, "bond_order": 0.77, "charge": -1.2, "hydrogen_bonds_accepted": 0}, {"atoms": "Si2–F1", "group": "F", "length_ang": 1.643, "bond_order": 0.59, "charge": -0.61, "hydrogen_bonds_accepted": 0, "angle_from_the_leaving_atom": 121}, {"atoms": "Si2–F3", "group": "F", "length_ang": 1.704, "bond_order": 0.51, "charge": -0.65, "hydrogen_bonds_accepted": 0, "angle_from_the_leaving_atom": 93}, {"atoms": "Si2–F4", "group": "F", "length_ang": 1.734, "bond_order": 0.45, "charge": -0.62, "hydrogen_bonds_accepted": 1, "angle_from_the_leaving_atom": 90}, {"atoms": "Si2–O8", "group": "OH", "length_ang": 1.7, "bond_order": 0.63, "charge": -0.84, "hydrogen_bonds_accepted": 1, "angle_from_the_leaving_atom": 124}]}, {"point": "saddle 4", "what": "Between the two ends of its descents, H16 moves from O9 to N5.", "unstable_mode_per_cm": "449i", "that_mode_mostly_changes": ["N5–H16", "O9–H16"], "free_energy_at_25_C_kJ_per_mol": {"ωB97M-V": 23.8, "PBE0-D3(BJ)": 16.4, "r²SCAN-D4": 7.5, "LC-ωPBE-D3(BJ)": 18.9, "CCSD(T)": 37.8, "ωB97M-V in C-PCM": 30.7}, "energy_without_thermal_terms_by_ωB97M-V_kJ_per_mol": -38.0, "centre": "Si2", "centre's_charge": 1.98, "centre's_neighbours": [{"atoms": "Si2–N5", "group": "NH(Si), which leaves", "length_ang": 1.786, "bond_order": 0.64, "charge": -1.11, "hydrogen_bonds_accepted": 1}, {"atoms": "Si2–F1", "group": "F", "length_ang": 1.639, "bond_order": 0.6, "charge": -0.6, "hydrogen_bonds_accepted": 0, "angle_from_the_leaving_atom": 119}, {"atoms": "Si2–F3", "group": "F", "length_ang": 1.701, "bond_order": 0.49, "charge": -0.64, "hydrogen_bonds_accepted": 0, "angle_from_the_leaving_atom": 89}, {"atoms": "Si2–F4", "group": "F", "length_ang": 1.703, "bond_order": 0.51, "charge": -0.65, "hydrogen_bonds_accepted": 0, "angle_from_the_leaving_atom": 91}, {"atoms": "Si2–O7", "group": "OH", "length_ang": 1.676, "bond_order": 0.7, "charge": -0.88, "hydrogen_bonds_accepted": 1, "angle_from_the_leaving_atom": 122}], "other_changing_bonds": [{"atoms": "N5–H16", "length_ang": 1.428, "bond_order": 0.31}, {"atoms": "O9–H16", "length_ang": 1.129, "bond_order": 0.51}]}, {"point": "intermediate 4", "what": "an adduct", "molecules": "Si₂H₆NOF₃ + 2 H₂O", "free_energy_at_25_C_kJ_per_mol": {"ωB97M-V": -19.4, "PBE0-D3(BJ)": -18.4, "r²SCAN-D4": -25.6, "LC-ωPBE-D3(BJ)": -19.3, "CCSD(T)": -12.9, "ωB97M-V in C-PCM": -19.1}, "energy_without_thermal_terms_by_ωB97M-V_kJ_per_mol": -81.9, "centre": "Si2", "centre's_charge": 2.01, "centre's_neighbours": [{"atoms": "Si2–N5", "group": "NH₂(Si), which leaves", "length_ang": 1.967, "bond_order": 0.43, "charge": -0.94, "hydrogen_bonds_accepted": 0}, {"atoms": "Si2–F1", "group": "F", "length_ang": 1.686, "bond_order": 0.54, "charge": -0.6, "hydrogen_bonds_accepted": 1, "angle_from_the_leaving_atom": 176}, {"atoms": "Si2–F3", "group": "F", "length_ang": 1.63, "bond_order": 0.6, "charge": -0.6, "hydrogen_bonds_accepted": 0, "angle_from_the_leaving_atom": 87}, {"atoms": "Si2–F4", "group": "F", "length_ang": 1.631, "bond_order": 0.59, "charge": -0.6, "hydrogen_bonds_accepted": 0, "angle_from_the_leaving_atom": 87}, {"atoms": "Si2–O7", "group": "OH", "length_ang": 1.63, "bond_order": 0.77, "charge": -0.93, "hydrogen_bonds_accepted": 0, "angle_from_the_leaving_atom": 87}]}, {"point": "held point 1", "what": "No lower saddle was found for this part, in which Si2–N5 breaks. In its place this is the structure relaxed with Si2–N5 held apart, from which DFT falls to the bonded side when it's let go.", "force_left_on_that_bond_eV_per_ang": 0.1, "free_energy_at_25_C_kJ_per_mol": {"ωB97M-V": -6.4, "PBE0-D3(BJ)": -7.1, "r²SCAN-D4": -15.3, "LC-ωPBE-D3(BJ)": -3.3, "CCSD(T)": -1.6, "ωB97M-V in C-PCM": -6.4}, "energy_without_thermal_terms_by_ωB97M-V_kJ_per_mol": -51.2, "centre": "Si2", "centre's_charge": 2.11, "centre's_neighbours": [{"atoms": "Si2–N5", "group": "NH₂(Si), which leaves", "length_ang": 3.417, "bond_order": 0, "charge": -1.03, "hydrogen_bonds_accepted": 0}, {"atoms": "Si2–F1", "group": "F", "length_ang": 1.593, "bond_order": 0.64, "charge": -0.57, "hydrogen_bonds_accepted": 0, "angle_from_the_leaving_atom": 70}, {"atoms": "Si2–F3", "group": "F", "length_ang": 1.59, "bond_order": 0.65, "charge": -0.57, "hydrogen_bonds_accepted": 0, "angle_from_the_leaving_atom": 71}, {"atoms": "Si2–F4", "group": "F", "length_ang": 1.595, "bond_order": 0.65, "charge": -0.58, "hydrogen_bonds_accepted": 0, "angle_from_the_leaving_atom": 170}, {"atoms": "Si2–O9", "group": "OH", "length_ang": 1.579, "bond_order": 0.88, "charge": -0.94, "hydrogen_bonds_accepted": 0, "angle_from_the_leaving_atom": 80}]}, {"point": "the products' complex", "molecules": "SiH₂O₂F₃⁻ + SiH₆N⁺ + H₂O", "free_energy_at_25_C_kJ_per_mol": {"ωB97M-V": -45.8, "PBE0-D3(BJ)": -43.5, "r²SCAN-D4": -53.5, "LC-ωPBE-D3(BJ)": -45.7, "CCSD(T)": -36.6, "ωB97M-V in C-PCM": -47.4}, "energy_without_thermal_terms_by_ωB97M-V_kJ_per_mol": -115.6, "centre": "Si2", "centre's_charge": 2.0, "centre's_neighbours": [{"atoms": "Si2–N5", "group": "NH₃(Si), which leaves", "length_ang": 3.633, "bond_order": 0, "charge": -0.79, "hydrogen_bonds_accepted": 0}, {"atoms": "Si2–F1", "group": "F", "length_ang": 1.698, "bond_order": 0.49, "charge": -0.64, "hydrogen_bonds_accepted": 0}, {"atoms": "Si2–F3", "group": "F", "length_ang": 1.64, "bond_order": 0.59, "charge": -0.6, "hydrogen_bonds_accepted": 0}, {"atoms": "Si2–F4", "group": "F", "length_ang": 1.709, "bond_order": 0.51, "charge": -0.65, "hydrogen_bonds_accepted": 0}, {"atoms": "Si2–O8", "group": "OH", "length_ang": 1.678, "bond_order": 0.68, "charge": -0.89, "hydrogen_bonds_accepted": 1}, {"atoms": "Si2–O9", "group": "OH", "length_ang": 1.676, "bond_order": 0.68, "charge": -0.89, "hydrogen_bonds_accepted": 1}]}], "barrier": {"at_25_C_kJ_per_mol": {"ωB97M-V": 41.0, "PBE0-D3(BJ)": 48.9, "r²SCAN-D4": 37.6, "LC-ωPBE-D3(BJ)": 44.5, "CCSD(T)": 53.7, "ωB97M-V in C-PCM": 47.8}, "range_over_the_methods_kJ_per_mol": 16.1, "that_range_as_percent_of_ωB97M-V's_barrier": 39, "by_ωB97M-V_it_runs": "from the separate reactants to saddle 2", "its_parts_by_ωB97M-V_kJ_per_mol": {"energy_in_a_vacuum": 26.7, "the_continuum": -42.7, "zero_point_energy": 9.9, "thermal_enthalpy": -3.2, "minus_T_times_entropy": 50.3}, "the_same_rise_by_the_structures'_B3LYP-D4_kJ_per_mol": 51.0}, "rates": [{"celsius": 25, "barrier_by_ωB97M-V_kJ_per_mol": 41.0, "log10_of_the_rate_per_second_in_pure_water": {"ωB97M-V": 5.6, "PBE0-D3(BJ)": 4.2, "r²SCAN-D4": 6.2, "LC-ωPBE-D3(BJ)": 5.0, "CCSD(T)": 3.4, "ωB97M-V in C-PCM": 4.4}}, {"celsius": 80, "barrier_by_ωB97M-V_kJ_per_mol": 50.2, "log10_of_the_rate_per_second_in_pure_water": {"ωB97M-V": 5.4, "PBE0-D3(BJ)": 4.3, "r²SCAN-D4": 6.0, "LC-ωPBE-D3(BJ)": 4.9, "CCSD(T)": 3.6, "ωB97M-V in C-PCM": 4.4}}, {"celsius": 160, "barrier_by_ωB97M-V_kJ_per_mol": 63.6, "log10_of_the_rate_per_second_in_pure_water": {"ωB97M-V": 5.3, "PBE0-D3(BJ)": 4.3, "r²SCAN-D4": 5.7, "LC-ωPBE-D3(BJ)": 4.9, "CCSD(T)": 3.8, "ωB97M-V in C-PCM": 4.5}}], "another_path": {"mechanism": "associative: the centre takes a new group, and the bond breaks afterwards", "points": ["the reactants' complex", "saddle 1", "intermediate 1", {"point": "saddle 5", "what": "Between the two ends of its descents, H14 moves from O7 to N5, H17 moves from O8 to O7 and H19 moves from O9 to O8.", "unstable_mode_per_cm": "498i", "that_mode_mostly_changes": ["N5–H14", "O7–H14"], "free_energy_at_25_C_kJ_per_mol": {"ωB97M-V": 46.2, "PBE0-D3(BJ)": 38.0, "r²SCAN-D4": 29.8, "LC-ωPBE-D3(BJ)": 40.8, "CCSD(T)": 60.9, "ωB97M-V in C-PCM": 51.5}, "energy_without_thermal_terms_by_ωB97M-V_kJ_per_mol": -15.3, "centre": "Si2", "centre's_charge": 1.98, "centre's_neighbours": [{"atoms": "Si2–N5", "group": "NH(Si), which leaves", "length_ang": 1.788, "bond_order": 0.64, "charge": -1.11, "hydrogen_bonds_accepted": 1}, {"atoms": "Si2–F1", "group": "F", "length_ang": 1.645, "bond_order": 0.6, "charge": -0.6, "hydrogen_bonds_accepted": 0, "angle_from_the_leaving_atom": 125}, {"atoms": "Si2–F3", "group": "F", "length_ang": 1.643, "bond_order": 0.59, "charge": -0.6, "hydrogen_bonds_accepted": 0, "angle_from_the_leaving_atom": 119}, {"atoms": "Si2–F4", "group": "F", "length_ang": 1.699, "bond_order": 0.52, "charge": -0.64, "hydrogen_bonds_accepted": 0, "angle_from_the_leaving_atom": 90}, {"atoms": "Si2–O9", "group": "OH", "length_ang": 1.739, "bond_order": 0.58, "charge": -0.89, "hydrogen_bonds_accepted": 1, "angle_from_the_leaving_atom": 88}], "other_changing_bonds": [{"atoms": "N5–H14", "length_ang": 1.424, "bond_order": 0.32}, {"atoms": "O7–H14", "length_ang": 1.133, "bond_order": 0.51}, {"atoms": "O7–H17", "length_ang": 1.034, "bond_order": 0.64}, {"atoms": "O8–H17", "length_ang": 1.533, "bond_order": 0.19}]}, "intermediate 4", "held point 1", "the products' complex"], "barrier_at_25_C_kJ_per_mol": {"ωB97M-V": 46.2, "PBE0-D3(BJ)": 38.0, "r²SCAN-D4": 29.9, "LC-ωPBE-D3(BJ)": 40.8, "CCSD(T)": 60.9, "ωB97M-V in C-PCM": 51.5}}, "net_reaction": {"about": "That bond's reaction with the neutral reagent, between separate molecules in the continuum with no explicit water, each at 1 mol/L but for water, which is pure. Against eight measured equilibria, ωB97M-V's net reactions are 28 kJ/mol (109%) too favourable for the four in which HF replaces a borate's OH, and 6 (47%) off on average for the rest.", "smiles": "F[Si](F)(F)N[SiH3] + O >> N[SiH3] + O[Si](F)(F)F", "free_energy_at_25_C_kJ_per_mol": {"ωB97M-V": -30.4, "PBE0-D3(BJ)": -28.5, "r²SCAN-D4": -34.3, "LC-ωPBE-D3(BJ)": -26.5, "CCSD(T)": -30.7, "ωB97M-V in C-PCM": -35.9}, "energy_without_thermal_terms_by_ωB97M-V_kJ_per_mol": -14.7}, "other_saddles_or_held_points": {"about": "These are the structures' own B3LYP-D4 energies, with no thermal terms, above the reactants' complex. None is on the paths above.", "list": [{"between": ["intermediate 4", "an adduct"], "is_a_saddle": true, "energy_kJ_per_mol": -25.6, "changing_bonds_ang": ["Si–O 2.71"]}, {"between": ["the products' complex", "an adduct"], "is_a_saddle": true, "energy_kJ_per_mol": -3.6, "changing_bonds_ang": ["Si–N 3.14"]}, {"between": ["intermediate 3", "intermediate 1"], "is_a_saddle": true, "energy_kJ_per_mol": 20.7, "changing_bonds_ang": ["O–H 2.62"]}]}, "starts_in_the_search": 10184, "series": ["Si–NHSiH₃, with NH₂ or F on the centre, in which what changes is the number of F groups on the centre", "Si–NHSiH₃, with OH or F on the centre, in which what changes is the number of F groups on the centre", "SiF–NHSiH₃, with F or NHSiH₃ on the centre, in which what changes is the number of NHSiH₃ groups on the centre", "SiF₃ bound to N, in which what changes is the group that leaves", "SiF₃ bound to SiH₃ through a bridge, in which what changes is the bridge", "SiF₃–NHSiH₃ with each etchant"], "structures_ang": {"the separate cluster": ["F -2.493 -0.786 0.443", "Si -0.960 -1.150 0.191", "F -0.866 -1.523 -1.352", "F -0.737 -2.488 1.025", "N 0.131 0.044 0.590", "Si 0.981 1.204 -0.412", "H 0.312 0.137 1.595", "H 0.671 2.580 0.040", "H 0.517 0.998 -1.800", "H 2.444 0.985 -0.320"], "the reactants' complex": ["F -1.701 -1.525 -0.809", "Si -0.913 -1.617 0.581", "F 0.269 -2.651 0.321", "F -1.961 -2.330 1.549", "N -0.348 -0.176 1.178", "Si -1.219 1.172 1.860", "O 2.436 0.227 0.535", "O 1.684 -0.367 -2.023", "O -0.709 0.993 -2.289", "H 2.264 0.001 -0.413", "H -2.649 0.786 1.910", "H -1.052 2.378 1.013", "H -0.726 1.476 3.225", "H 2.271 -0.070 -2.734", "H 2.993 -0.492 0.869", "H -0.762 1.710 -1.637", "H 0.846 0.139 -2.152", "H 0.671 -0.019 1.028", "H -1.395 0.364 -2.012"], "saddle 1": ["F 0.044 -3.056 0.457", "Si -0.014 -1.840 -0.569", "F 0.438 -2.457 -1.969", "F -1.559 -1.495 -0.735", "N 0.947 -0.519 -0.207", "Si 2.545 -0.067 -0.779", "O -0.924 -0.596 2.031", "O -0.879 1.813 -1.134", "O -2.375 1.587 1.177", "H -0.602 -0.437 2.930", "H 2.618 1.411 -0.831", "H 3.602 -0.573 0.129", "H 2.716 -0.647 -2.128", "H -0.365 2.633 -1.193", "H -1.479 0.191 1.811", "H -3.280 1.350 0.925", "H 0.685 -0.145 0.717", "H -0.218 1.118 -0.954", "H -1.899 1.728 0.323"], "intermediate 1": ["F 0.680 -0.345 1.516", "Si -0.809 -0.268 0.706", "F -1.565 0.081 2.118", "F -2.242 -0.003 -0.146", "N -0.641 -1.876 0.142", "Si 0.650 -2.985 0.461", "O 2.191 2.076 0.105", "O -1.354 2.560 -1.867", "O -0.171 1.128 -0.115", "H 2.869 1.417 -0.120", "H 0.812 -3.285 1.907", "H 0.315 -4.251 -0.241", "H 1.962 -2.509 -0.048", "H -2.178 2.949 -1.529", "H 2.398 2.344 1.016", "H -0.690 1.670 -0.814", "H -1.624 2.044 -2.645", "H -1.389 -2.224 -0.456", "H 0.786 1.475 0.010"], "saddle 2": ["F 0.671 0.459 -0.965", "Si -0.724 -0.457 -0.842", "F -1.028 -0.547 -2.452", "F -2.192 -1.073 -0.337", "N 0.160 -1.869 -0.377", "Si 1.870 -2.089 -0.337", "O -0.504 0.124 1.708", "O -0.218 3.206 0.247", "O -1.537 1.179 -0.610", "H -0.398 -2.668 -0.085", "H 2.547 -1.246 0.686", "H 2.130 -3.512 0.004", "H 2.522 -1.795 -1.641", "H 0.210 -0.441 2.040", "H -0.184 1.029 1.847", "H 0.691 2.973 0.495", "H -2.407 1.167 -0.176", "H -0.609 3.583 1.052", "H -1.000 1.978 -0.257"], "intermediate 2": ["F 0.636 0.907 -0.811", "Si -0.817 0.076 -0.882", "F -0.828 0.069 -2.555", "F -2.408 -0.422 -0.780", "N -0.106 -1.479 -0.518", "Si 1.554 -1.886 -0.392", "O -1.654 1.953 -1.195", "O 0.980 0.752 2.509", "O -1.062 0.673 0.912", "H -0.759 -2.254 -0.425", "H 2.243 -1.230 0.758", "H 1.660 -3.356 -0.189", "H 2.350 -1.527 -1.598", "H -1.513 2.578 -0.465", "H -1.314 2.390 -1.994", "H 1.366 1.641 2.564", "H -1.773 0.216 1.392", "H 1.691 0.193 2.151", "H -0.247 0.706 1.518"], "saddle 3": ["F -2.222 -1.142 -0.595", "Si -0.824 -0.362 -0.229", "F -0.849 -0.709 1.412", "F -0.324 -0.103 -1.795", "N -1.210 1.302 0.052", "Si -1.673 2.050 1.535", "O 1.582 0.449 0.288", "O 0.229 -1.867 -0.339", "O 2.240 -2.051 -1.910", "H -1.171 1.912 -0.762", "H -2.842 1.392 2.175", "H -0.581 2.075 2.546", "H -2.041 3.458 1.230", "H 1.444 1.315 0.700", "H 2.034 -0.074 0.968", "H 1.018 -1.915 -0.994", "H 0.490 -2.277 0.503", "H 2.713 -1.204 -1.960", "H 1.985 -2.249 -2.826"], "intermediate 3": ["F 2.161 -2.010 -0.302", "Si 0.965 -1.224 0.506", "F 1.391 -2.041 1.939", "F 0.612 -0.352 -0.951", "N -0.640 -1.832 0.532", "Si -1.927 -1.517 -0.580", "O 0.663 2.574 0.673", "O 1.446 0.252 1.198", "O -0.176 2.130 -1.650", "H -0.867 -2.449 1.310", "H -3.109 -2.280 -0.101", "H -1.625 -1.961 -1.966", "H -2.302 -0.081 -0.644", "H 0.287 2.502 -0.303", "H -0.074 2.807 1.267", "H 1.762 0.175 2.112", "H 0.987 1.604 0.921", "H 0.372 2.525 -2.347", "H 0.073 1.180 -1.617"], "saddle 4": ["F 0.104 -0.501 -3.055", "Si -0.182 0.093 -1.555", "F 1.486 0.054 -1.224", "F -1.853 0.112 -1.884", "N -0.441 -1.049 -0.205", "Si 0.775 -2.289 0.169", "O -0.163 1.751 -1.309", "O 0.479 2.494 1.257", "O -0.608 0.295 1.963", "H -1.020 2.178 -1.460", "H 1.353 -2.883 -1.057", "H 1.841 -1.704 1.008", "H 0.067 -3.342 0.936", "H 1.435 2.516 1.420", "H -1.544 0.455 2.179", "H -0.559 -0.285 0.996", "H 0.376 2.348 0.285", "H -1.381 -1.454 -0.247", "H -0.166 1.212 1.783"], "intermediate 4": ["F 1.914 -0.249 -0.044", "Si 0.568 0.628 -0.556", "F 1.240 2.022 -0.043", "F 0.879 0.243 -2.110", "N -0.924 1.711 -1.240", "Si -2.408 0.809 -1.768", "O -0.526 -0.183 0.338", "O 2.776 -1.512 2.259", "O 0.097 -2.140 2.066", "H -0.573 2.301 -2.006", "H -3.260 0.631 -0.579", "H -3.084 1.650 -2.780", "H -1.979 -0.472 -2.357", "H -1.188 2.380 -0.504", "H 1.061 -2.020 2.243", "H 2.638 -0.941 1.478", "H 2.993 -0.902 2.981", "H -0.242 -0.927 0.936", "H 0.019 -3.029 1.687"], "held point 1": ["F 1.757 0.212 1.598", "Si 1.305 1.650 1.085", "F 2.135 1.969 -0.233", "F 1.888 2.675 2.159", "N 0.602 -0.724 -1.269", "Si -0.245 0.089 -2.525", "O -1.997 -0.012 1.028", "O -0.358 -2.119 1.554", "O -0.254 1.848 0.934", "H 1.566 -1.020 -1.414", "H -1.564 0.508 -1.987", "H -0.504 -0.712 -3.758", "H 0.537 1.280 -2.942", "H -2.413 -0.151 0.162", "H 0.112 -1.388 -0.671", "H -0.614 -2.672 2.310", "H 0.471 -1.694 1.826", "H -1.473 -0.834 1.207", "H -0.954 1.095 0.935"], "the products' complex": ["F -1.249 -0.888 -0.250", "Si -0.639 -1.544 1.193", "F -2.024 -2.401 1.382", "F -0.047 -2.199 2.656", "N 0.274 1.615 -0.352", "Si -1.134 1.848 -1.498", "O 1.925 -0.427 -1.337", "O -0.550 0.016 1.804", "O 0.617 -2.228 0.320", "H 2.856 -0.389 -1.072", "H -2.362 1.839 -0.686", "H -0.904 3.168 -2.120", "H -1.070 0.768 -2.494", "H 1.527 -1.138 -0.779", "H 0.996 0.962 -0.755", "H -0.176 0.084 2.696", "H 1.237 -2.743 0.859", "H 0.749 2.494 -0.112", "H -0.027 1.163 0.544"], "saddle 5": ["F -1.612 0.716 -2.525", "Si -0.502 0.944 -1.334", "F 0.978 1.444 -1.843", "F -0.993 2.567 -1.229", "N -0.806 0.747 0.417", "Si -1.685 -0.689 0.991", "O 1.469 0.544 1.559", "O 2.240 -1.287 -0.035", "O -0.041 -0.732 -1.378", "H -1.207 1.601 0.816", "H -2.365 -0.277 2.243", "H -2.698 -1.135 0.009", "H -0.737 -1.782 1.288", "H 0.464 0.696 1.061", "H 2.001 1.354 1.460", "H 2.196 -2.173 0.355", "H 1.916 -0.202 0.999", "H -0.039 -1.139 -2.257", "H 1.422 -1.197 -0.596"]}, "run_times": ["search by a learned potential (OrbMol-v2) plus a model of solvation, 2 runs (9 to 19 atoms): 269 to 1,251 s each on 16 vCPUs (AMD EPYC).", "convergence of saddles, with the descents to their ends, by B3LYP-D4 in C-PCM water, in PySCF, 9 runs (19 atoms): 275 to 551 s each on 8 vCPUs (AMD EPYC, Intel Xeon).", "relaxation of the lowest candidates by B3LYP-D4 in C-PCM water, in PySCF, 6 runs (19 atoms): 218 to 390 s each on 8 vCPUs (AMD EPYC, Intel Xeon).", "vibrations by B3LYP-D4 in C-PCM water, in PySCF, 12 runs (19 atoms): 211 to 315 s each on 16 vCPUs (AMD EPYC, Intel Xeon).", "def2-TZVPD single points in PySCF, in four functionals in SMD water, and in ωB97M-V also in C-PCM and a vacuum, 20 runs (3 to 19 atoms): 18 to 548 s each on 4 vCPUs (AMD EPYC, Intel Xeon).", "search by a learned potential (OrbMol-v2) plus a model of solvation, 4 runs (3 to 10 atoms): 10 to 213 s each on 4 vCPUs (AMD EPYC).", "relaxation of the lowest candidates by B3LYP-D4 in C-PCM water, in PySCF, 5 runs (3 to 10 atoms): 16 to 163 s each on 4 vCPUs (AMD EPYC).", "vibrations by B3LYP-D4 in C-PCM water, in PySCF, 5 runs (3 to 10 atoms): 7 to 110 s each on 4 vCPUs (AMD EPYC, Intel Xeon)."]}